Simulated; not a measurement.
{"formula": "ZrTe2S", "space_group": "P2_1/m", "property": "one free layer's structure and bands, and the energy to peel it off the crystal", "method": {"name": "r²SCAN+rVV10", "program": "dft", "known_error": "In our tests its exfoliation energies lay within the wide scatter of measurements for three crystals and 35% under the one measurement for a fourth, and of gapless layers only graphene has been compared, whose work function it put 0.3 eV too low."}, "notes": ["The layer's values leave out spin–orbit coupling.", "The shortest contact between the crystal's layers is Te–Te.", "The layer was relaxed with about 14 Å of vacuum between its images, keeping its symmetry, and wasn't tested for distortions or unstable vibrations. Its cell is converged to about 0.3% by its stress, with any steps made between relaxations in fixed cells.", "The space group and the ground state are the bulk crystal's, as are the sizes of the errors in the later notes, though their warnings about the method hold for the layer too."], "caution": "Some of these results are doubtful; see the notes after them.", "values": {"exfoliation_energy_meV_per_Å2": 21.7, "exfoliation_energy_meV_per_atom": 61, "layer_band_gap_eV": 0.0, "layer_states_at_fermi_level_per_eV_per_atom": 0.18, "layer_band_overlap_eV": 0.42, "layer_work_function_eV": 4.82, "layer_magnetic_order": "none", "layer_thickness_between_outermost_nuclei_Å": 6.74, "layer_strain_when_freed_percent": {"least": 0.2, "greatest": 0.5}, "layer_spacing_in_the_crystal_Å": 9.78, "shortest_contact_between_layers_Å": 4.13}, "structure": {"free_layer": {"layer_group_in_its_standard_setting": "p2_1/m11", "cell": {"a": 3.818, "b": 5.927, "gamma": 90.0}, "columns": ["element", "x", "y", "height_Å"], "atoms": [["Zr", 0.25, 0.8168, -1.307], ["Zr", 0.75, 0.1832, 1.307], ["Te", 0.75, 0.0039, -3.37], ["Te", 0.75, 0.5453, -2.918], ["Te", 0.25, 0.4547, 2.918], ["Te", 0.25, 0.9961, 3.37], ["S", 0.25, 0.231, -0.405], ["S", 0.75, 0.769, 0.405]], "relaxed_in": "r²SCAN+rVV10"}, "bulk_crystal": {"cell": {"a": 5.899, "b": 3.81, "c": 10.016, "beta": 102.39}, "sites": [["Zr", "2e", 0.2325, 0.25, 0.1337], ["Te", "2e", 0.4364, 0.25, 0.6995], ["Te", "2e", 0.8846, 0.25, 0.6567], ["S", "2e", 0.7825, 0.25, 0.0416]], "relaxed_in": "r²SCAN+rVV10", "starting_structure": "a calculated one from the Open Quantum Materials Database"}}, "ground_state": {"method": "r²SCAN+rVV10", "program": "dft", "energy_above_hull_meV_per_atom": 55, "magnetic_order": "none"}, "notes_on_the_results": {"notes": ["The layer's bands overlap only slightly, and the method makes gaps too narrow, so the real layer may have one."]}, "run_times": {"this_property": ["r²SCAN+rVV10 single point, 7 runs (8 atoms): from 11 s (150 k-points, cell with vacuum) to 36 s (1,050 k-points) on 16 vCPUs (AMD EPYC), summing to 2.2 min.", "r²SCAN+rVV10 relaxation in a fixed cell, 4 runs (8 atoms, 150 k-points, cell with vacuum): from 15 s (5 steps) to 22 s (4 steps) on 16 vCPUs (AMD EPYC), summing to 70 s.", "r²SCAN+rVV10 single point with band energies, 3 runs (8 atoms, 150 k-points, cell with vacuum): from 13 s (bands at 25 k-points) to 18 s (bands at 144 k-points) on 16 vCPUs (AMD EPYC), summing to 44 s.", "Together these used 66 vCPU-minutes."]}}